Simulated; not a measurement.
{"formula": "Ba2MnSe3", "space_group": "Cmcm", "property": "orbital make-up of the electronic states", "method": {"name": "r²SCAN+rVV10, with Löwdin's projections of the states", "program": "our DFT code", "known_error": "In our tests on 61 crystals, our DFT code and VASP agreed within 0.05 eV on a centre and 1 point on a share nine times in ten, but another choice of orbitals often changes a share by 10 to 60% of itself, and typically moves a centre by 0.1 eV, or by 0.3 for an early metal's d and 0.7 for a metal's p."}, "notes": ["Our DFT code projects the states on free atoms' orbitals, made orthogonal by Löwdin's method, and our own script averages over energy, so counts and shares are approximate.", "A shell's centre is the mean energy of the middle 80% of its filled states, over all its element's atoms, and its marks are the means around their 10% and 90% points. Its count includes its share of the bonds, so a formally empty shell has one too.", "Energies are from the valence-band top, and states are counted down to −12 eV, or −17 for Ba 5p and Se 4p. A shell may have gaps between its marks, so its centre is a mean and needn't be a level. Weight in a distant band can pull a mark far out, and the centre too.", "The shares of the highest filled and the lowest empty state are means over any states that are degenerate with them. Those within 0.3 eV can differ, since a flatter band nearby can outweigh that state.", "The rest of the states lies in shells that aren't named, such as most elements' outer s, or in no orbital, as between the atoms. Most metals' empty p shells aren't projected on, so their neighbours' counts and shares take in part of that weight.", "The empty d shell of Ba is projected on for the shares, and not for the counts.", "The d shell of Ba is wide enough to take in part of the neighbours' states, so its weight in the filled states can be too high.", "These states are calculated without spin–orbit coupling, which would split Ba 5p and Se 4p.", "The remaining notes are on the crystal's structure and ground state.", "Without a U, the gap in r²SCAN+rVV10 of a compound with moments on an open d shell can be several times too narrow.", "r²SCAN+rVV10 can choose the wrong magnetic order, or give one to a crystal that really has none."], "values": {"filled_shells": {"Ba 5p": {"electrons_per_atom": 6.0, "centre_eV": -12.4, "lower_mark_eV": -13.1, "upper_mark_eV": -11.2}, "Mn 3d": {"electrons_per_atom": 5.4, "centre_eV": -2.48, "lower_mark_eV": -3.3, "upper_mark_eV": -0.6}, "Se 4p": {"electrons_per_atom": 5.3, "centre_eV": -1.62, "lower_mark_eV": -3.3, "upper_mark_eV": -0.4}}, "shares_within_0.3_eV_of_the_valence_band_top_percent": {"Se 4p": 68, "Mn 3d": 20, "Ba 5d": 9, "the rest": 4}, "shares_within_0.3_eV_of_the_conduction_band_bottom_percent": {"Ba 5d": 58, "Mn 3d": 25, "Se 4p": 4, "the rest": 14}, "shares_of_the_highest_filled_state_percent": {"Se 4p": 68, "Mn 3d": 21, "Ba 5d": 7, "the rest": 3}, "shares_of_the_lowest_empty_state_percent": {"Ba 5d": 67, "Mn 3d": 19, "Se 4p": 2, "the rest": 12}}, "structure": {"cell": {"a": 4.423, "b": 13.909, "c": 12.553}, "sites": [["Ba", "4a", 0, 0, 0], ["Ba", "4c", 0, 0.2519, 0.25], ["Mn", "4c", 0, 0.5361, 0.25], ["Se", "4c", 0, 0.9346, 0.25], ["Se", "8f", 0, 0.3535, 0.5933]], "relaxed_in": "r²SCAN+rVV10", "starting_structure": "a calculated one from the Open Quantum Materials Database"}, "ground_state": {"method": "r²SCAN+rVV10", "program": "our DFT code", "energy_above_hull_meV_per_atom": 79, "magnetic_order": "antiferromagnetic"}, "notes_on_the_results": {"notes": ["The highest energy at which Ba 5p holds most of the states is −12.06 eV, with no empty range between that and the next filled states.", "The remaining notes are on the crystal's structure and ground state.", "The crystal lies 79 meV per atom above another structure of this formula, a measured one (COD 4344296) in space group Pnma."]}, "run_times": {"this_property": ["Our DFT code, r²SCAN+rVV10 single point with density of states, 2 runs (24 atoms, 36 k-points, 280-point k-mesh for the density of states, spin-polarised): 5.1 to 7.0 min each on 16 vCPUs (AMD EPYC).", "Of these, the runs added for the analysis of the shells (methods run: r²SCAN+rVV10) used 81 vCPU-minutes.", "Of these, the runs added for the analysis of the band edges (methods run: r²SCAN+rVV10) used 1.9 vCPU-hours.", "A calculation may also rest on runs that weren't added for it."]}}